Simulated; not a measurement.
{"formula": "CaSnS2", "space_group": "P2_1/c", "property": "effective masses", "method": {"name": "r²SCAN without spin–orbit coupling or phonons, as the bare bands' conductivity masses, averaged over each edge's carriers at 300 K", "program": "The DFT code and BoltzTraP2 26.3.1", "known_error": "In our tests against HSE06 with spin–orbit coupling, r²SCAN's mean masses were 8% off for the electrons of 12 semiconductors and 13% off for the holes of nine, which were mostly too light."}, "notes": ["A carrier's mass is the harmonic mean over directions.", "The distance to the next band is the least at one k-point, among the states within 0.1 eV of the edge.", "Spin–orbit coupling on its heavy atoms can change the masses markedly.", "Coordinates of k are in the reciprocal axes of the conventional cell."], "structure": {"cell": {"a": 5.816, "b": 11.506, "c": 5.811, "beta": 93.58}, "sites": [["Ca", "4e", 0.0191, 0.1267, 0.2676], ["Sn", "4e", 0.5068, 0.1244, 0.7915], ["S", "4e", 0.0538, 0.1234, 0.7664], ["S", "4e", 0.4802, 0.6474, 0.1575]], "relaxed_in": "r²SCAN", "starting_structure": "a calculated one from the Open Quantum Materials Database"}, "values": {"electron_mass_mₑ": 0.26, "electron_masses_by_direction_mₑ": {"along b": 0.1, "along a": 0.87, "normal to the ab plane": 1.4}, "electron_density_of_states_mass_mₑ": 0.82, "effective_density_of_conduction_states_at_300_K_per_cm3": 1.8e+19, "conduction_bottom_at": "zone-boundary point k = (0.5, 0, 0)", "distance_to_the_next_conduction_band_eV": 0.2, "hole_mass_mₑ": 0.22, "hole_masses_by_direction_mₑ": {"along b": 0.21, "at 20° from c": 0.23, "at 20° from the normal to the bc plane": 0.24}, "hole_density_of_states_mass_mₑ": 0.34, "effective_density_of_valence_states_at_300_K_per_cm3": 4.9e+18, "valence_top_at": "near k = (0.47, 0.01, −0.37)", "distance_to_the_next_valence_band_eV": 0.27}, "ground_state": {"method": "r²SCAN", "program": "dft", "energy_above_hull_meV_per_atom": 41, "magnetic_order": "none"}, "notes_on_the_results": {"notes": ["The remaining notes are on the crystal's structure and ground state.", "At its size, the gap in r²SCAN is typically 20 to 40% too narrow, by our tests, and can be under half the real one."]}, "run_times": {"this_property": ["r²SCAN single point with band energies, 6 runs (16 atoms, 24 k-points): from 14 s (bands at 255 k-points) to 38 s (bands at 253 k-points) on 16 vCPUs, summing to 2.8 min.", "r²SCAN single point with band energies (16 atoms, 24 k-points, bands at 2 k-points): 15 s on 4 vCPUs (Intel Xeon).", "BoltzTraP2, band interpolation and Boltzmann transport (16 atoms, 6 bands, 779 irreducible k-points): 21 s on 4 vCPUs (AMD EPYC).", "Together these used 47 vCPU-minutes."]}}